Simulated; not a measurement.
{"fragment": "HCO", "formula": "CHO", "face": "ZrSi₂(021)", "about": "Part of a network of reactions for the thermal atomic layer deposition of ZrSi2 on itself. The slab was cut from the crystal at rev-vdW-DF2's lattice (a = 3.698, b = 14.789, c = 3.674 Å), and is 8.9 Å thick, with its lowest 56% of atoms held and Si outermost. In rev-vdW-DF2 it had the lowest surface energy, by only 2.8%, of 36 endings of 9 low-index faces that aren't polar, each in its smallest cell, at chemical potentials midway between those of the film's equilibria with its two neighbouring solids. In rev-vdW-DF2's tests of this slab with Cl, CO and an adatom, a finer k-mesh than the energies' moved an energy of adsorption by up to 0.02 eV (1.3%), a wider cell (where the site was the same) by 0.03 eV (2.3%), and more held layers by 0.10 eV (7.1%), where the percentages are of those energies' mean size. By rev-vdW-DF2's static energies this ending would take up more Si even at the film's Si-poor limit, so a lone fragment here binds to a face that would probably be partly covered.", "method": "Plane-wave PAW DFT. rev-vdW-DF2 made the structures and vibrations, from starts that learned potentials proposed, and r²SCAN+rVV10, optB88-vdW and RPBE are single points on those structures. optB88-vdW is close kin to rev-vdW-DF2, so their agreement shows little, and RPBE has no dispersion, so it binds large fragments too weakly. A star marks what is adsorbed. Each fragment is alone in its cell on a clean face, where a film that grows is crowded and rough. Energies are electronic, with no zero-point energy unless they say so. The slab is Zr18Si36, with its lowest 30 atoms held, in a cell of 0.92 nm² by 25 Å, with a dipole correction. Its k-mesh is 2×2 shifted for structures and 3×3 for energies, which are extrapolated from a Gaussian smearing of 0.2 eV. Each energy had a search for lower electronic states. rev-vdW-DF2's also tested for a magnet, and the other methods have spin only where it found one. Free molecules and solids were relaxed in rev-vdW-DF2 too, in cells and meshes of their own, and each method has one cutoff for them and the slab. Atoms count as bonded within 1.22 times the sum of their covalent radii plus 0.1 Å, and hollows of different stacking aren't told apart. Wavenumbers are with the slab held still, so by the reduced mass the stretch of a bond to one of its atoms is too low, by up to about half where that atom is much the lighter.", "search": "The learned potential PET-MAD relaxed 40 starts, which were made by docking it at random sites. It then tried 16 changes to the lowest. Another learned potential relaxed 96 more starts. DFT relaxed 5 of the proposed structures.", "known_errors": ["Against 9 binding energies of H, O and small molecules on Ru, Rh and Ir, derived from measurements, the mean absolute error was 0.33 eV (29% of the mean size) in rev-vdW-DF2, 0.49 (43%) in r²SCAN+rVV10, 0.33 (29%) in optB88-vdW and 0.29 (25%) in RPBE. In rev-vdW-DF2, all of them were too strong. RPBE's error is mostly that of NH₃ and two alkanes, which it binds too weakly or not at all. In rev-vdW-DF2, 7 differences between them of over 0.2 eV (0.61 on average) were 25% off, and 100% had the right sign. So rev-vdW-DF2 missed our pass mark (0.2 eV and 25%, with differences under 50% off and 85% right in sign). Trends between faces are barely tested. No measured case had a halogen, a precursor or a large ligand, or was on Mo or a compound.", "A random 75 early fragments were searched again, about three times as hard and from another seed. In rev-vdW-DF2 that found a state over 0.1 eV lower (3% of a mean formation energy) in 6 of them, by at most 0.8 eV. The larger ones among them had had about 50 to 65 starts on PET-MAD, where later ones have 112."], "first_starts_that_became_something_else_on_PET-MAD": {"CO* + H*": 1}, "formation_energy_eV": {"reaction": "CH4(g) + H2O(g) → HCO* + 2.5 H2(g)", "rev-vdW-DF2": 1.15, "r²SCAN+rVV10": 1.35, "optB88-vdW": 1.08, "RPBE": 1.78, "range": "0.70 eV, 52% of their mean size (0.27 eV without RPBE)", "signs": "agree"}, "in_rev-vdW-DF2": {"bonded": "C to 1 Si and 1 Zr; O to 1 Zr", "bonds_to_the_slab_Å": {"C1–Si(s)": [1.87], "C1–Zr(s)": [2.5], "O3–Zr(s)": [2.18]}, "own_bonds_Å": {"C1–H2": 1.11, "C1–O3": 1.29}, "bader_charge_e": -1.12, "bader_charges_e": {"C1": -0.07, "H2": 0.05, "O3": -1.1}, "work_function_eV": {"clean": 4.95, "with_it": 4.91}, "d_band_centre_of_the_bonded_atoms_when_clean_eV": 1.3, "largest_move_of_a_slab_atom_Å": 0.24, "wavenumbers_cm-1": "99 207 282 361 564 746 1241 1296 2878", "poses_and_their_eV_above_it_on_the_structures_mesh": [["C to 1 Si and 1 Zr; O to 1 Zr", 0.0], ["C to 1 Si; O to 1 Zr", 0.01], ["C to 2 Si and 1 Zr; O to 1 Si and 1 Zr", 0.13], ["C to 1 Si and 1 Zr; O to 2 Zr", 0.22], ["C to 1 Si and 1 Zr; O to 1 Si and 1 Zr", 0.23]], "structure_Å": "C1 0.00 0.00 0.90; H2 -0.33 -0.80 1.59; O3 -0.46 1.19 1.11; Zr(s) -1.22 1.18 -0.93; Si(s) 1.09 -0.42 -0.55"}, "run_times": ["a search for a fragment's poses with the learned potential PET-MAD (57 atoms): 91 s on 16 vCPUs (AMD EPYC).", "relaxations with a learned potential, and not DFT (57 atoms): 20 s on one shared H100.", "rev-vdW-DF2 relaxation of a slab, 6 runs (54 to 57 atoms): 18 to 57 s each on 16 vCPUs (AMD EPYC).", "rev-vdW-DF2 single point on a slab, with a search for lower electronic states, 4 runs (54 to 57 atoms): 11 to 116 s each on 16 vCPUs (AMD EPYC).", "r²SCAN+rVV10 single point on a slab, with a search for lower electronic states, 2 runs (54 to 57 atoms): 63 to 105 s each on 16 vCPUs (AMD EPYC, Intel Xeon).", "optB88-vdW single point on a slab, with a search for lower electronic states, 2 runs (54 to 57 atoms): 19 to 50 s each on 16 vCPUs (AMD EPYC, Intel Xeon).", "RPBE single point on a slab, with a search for lower electronic states, 2 runs (54 to 57 atoms): 16 to 54 s each on 16 vCPUs (AMD EPYC, Intel Xeon).", "rev-vdW-DF2 force constants of an adsorbate by finite differences in the DFT code (57 atoms): 234 s on 16 vCPUs (Intel Xeon)."]}